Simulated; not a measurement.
{"formula": "PdAu2Te6", "space_group": "P-31m", "property": "Bader charges", "method": {"name": "r²SCAN+rVV10, with Bader's analysis of the density", "program": "our DFT code", "known_error": "In our tests on over 100 crystals, our DFT code's and VASP's mean charges of an element differed by 0.01 e in the median, and by about 0.3 e at most, in perchlorates, where our DFT code's match a calculation with all the electrons."}, "notes": ["A Bader charge is not an oxidation state: in a salt it's usually smaller, and in an alloy it also counts how the atoms share the space.", "Our own script averages the atoms' charges, and gives any maximum of the density on a bond between two like atoms of a non-metal or metalloid to those atoms.", "Electrons between the atoms, as in an electride, count as an atom's unless the density has a maximum there.", "The values leave out spin–orbit coupling."], "structure": {"cell": {"a": 7.167, "c": 5.128}, "sites": [["Pd", "1a", 0, 0, 0], ["Au", "2c", "1/3", "2/3", 0], ["Te", "6k", 0.3217, 0, 0.2818]], "relaxed_in": "r²SCAN+rVV10", "starting_structure": "a calculated one from the Alexandria database"}, "values": {"mean_charges_e": {"Pd": -0.15, "Au": -0.29, "Te": 0.12}, "mean_basin_volumes_Å3": {"Pd": 18.2, "Au": 22.5, "Te": 27.5}}, "ground_state": {"method": "r²SCAN+rVV10", "program": "our DFT code", "energy_above_hull_meV_per_atom": 7, "magnetic_order": "none"}, "run_times": {"this_property": ["Our DFT code, r²SCAN+rVV10 single point with Bader charges (9 atoms, 490 k-points): 12 s on 16 vCPUs (AMD EPYC)."]}}